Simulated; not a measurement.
{"formula": "Ba2HCl3", "space_group": "Ibam", "property": "orbital make-up of the electronic states", "method": {"name": "r²SCAN+rVV10, with Löwdin's projections of the states", "program": "our DFT code", "known_error": "In our tests on 61 crystals, our DFT code and VASP agreed within 0.05 eV on a centre and 1 point on a share nine times in ten, but another choice of orbitals often changes a share by 10 to 60% of itself, and typically moves a centre by 0.1 eV, or by 0.3 for an early metal's d and 0.7 for a metal's p."}, "notes": ["Our DFT code projects the states on free atoms' orbitals, made orthogonal by Löwdin's method, and our own script averages over energy, so counts and shares are approximate.", "A shell's centre is the mean energy of the middle 80% of its filled states, over all its element's atoms, and its marks are the means around their 10% and 90% points. Its count includes its share of the bonds, so a formally empty shell has one too.", "Energies are from the valence-band top, and states are counted down to −12 eV, or −17 for Ba 5p and Cl 3p. A shell may have gaps between its marks, so its centre is a mean and needn't be a level. Weight in a distant band can pull a mark far out, and the centre too.", "The shares of the highest filled and the lowest empty state are means over any states that are degenerate with them. Those within 0.3 eV can differ, since a flatter band nearby can outweigh that state.", "The rest of the states lies in shells that aren't named, such as most elements' outer s, or in no orbital, as between the atoms. Most metals' empty p shells aren't projected on, so their neighbours' counts and shares take in part of that weight.", "The empty d shell of Ba is projected on for the shares, and not for the counts.", "The d shell of Ba is wide enough to take in part of the neighbours' states, so its weight in the filled states can be too high.", "These states are calculated without spin–orbit coupling, which would split Ba 5p.", "The remaining notes are on the crystal's structure and ground state.", "The gap of a halide in r²SCAN+rVV10 is typically 25 to 35% too narrow, by our tests."], "values": {"filled_shells": {"Ba 5p": {"electrons_per_atom": 6.0, "centre_eV": -11.37, "lower_mark_eV": -11.6, "upper_mark_eV": -11.0}, "H 1s": {"electrons_per_atom": 1.7, "centre_eV": -0.19, "lower_mark_eV": -1.3, "upper_mark_eV": -0.1}, "Cl 3p": {"electrons_per_atom": 5.8, "centre_eV": -2.23, "lower_mark_eV": -3.1, "upper_mark_eV": -1.5}}, "shares_within_0.3_eV_of_the_valence_band_top_percent": {"H 1s": 59, "Ba 5d": 25, "Cl 3p": 9, "the rest": 7}, "shares_within_0.3_eV_of_the_conduction_band_bottom_percent": {"Ba 5d": 81, "Cl 3p": 5, "H 1s": 2, "the rest": 13}, "shares_of_the_highest_filled_state_percent": {"H 1s": 60, "Ba 5d": 32, "Cl 3p": 5, "the rest": 2}, "shares_of_the_lowest_empty_state_percent": {"Ba 5d": 78, "H 1s": 5, "Cl 3p": 1, "the rest": 16}}, "structure": {"cell": {"a": 6.624, "b": 15.077, "c": 6.449}, "sites": [["Ba", "8j", 0.2166, 0.1138, 0], ["H", "4a", 0, 0, 0.25], ["Cl", "4b", 0.5, 0, 0.25], ["Cl", "8j", 0.2354, 0.8205, 0]], "relaxed_in": "r²SCAN+rVV10", "starting_structure": "a calculated one from the Alexandria database"}, "ground_state": {"method": "r²SCAN+rVV10", "program": "our DFT code", "energy_above_hull_meV_per_atom": 58, "magnetic_order": "none"}, "notes_on_the_results": {"notes": ["The highest energy at which Ba 5p holds most of the states is −10.84 eV, and the next band begins 7.20 eV above that."]}, "run_times": {"this_property": ["Our DFT code, r²SCAN+rVV10 single point with density of states, 2 runs (12 atoms, 5×5×5 k-mesh, 10×10×10 k-mesh for the density of states): 41 to 49 s each on 16 vCPUs (Intel Xeon).", "Of these, the runs added for the analysis of the shells (methods run: r²SCAN+rVV10) used 11 vCPU-minutes.", "Of these, the runs added for the analysis of the band edges (methods run: r²SCAN+rVV10) used 13 vCPU-minutes.", "A calculation may also rest on runs that weren't added for it."]}}